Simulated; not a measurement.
{"formula": "FeS", "space_group": "P4/nmm", "property": "quasiparticle band gap", "method": {"name": "G₀W₀ from r²SCAN, without phonons or spin–orbit coupling", "program": "VASP 6.6.1", "known_error": "In our tests on 16 magnetic insulators of 3d metals, G₀W₀ from r²SCAN missed the measured gap, mostly an optical one, by 0.35 eV on average and by 1.1 at worst, and was usually too narrow, but in one more, which r²SCAN leaves nearly without a gap, it was 2.3 eV too narrow."}, "notes": ["The remaining notes are on the crystal's structure and ground state.", "In square sheets of Fe in tetrahedra, r²SCAN gives moments that are too large, and often a gap. Real crystals with such sheets are mostly metals, with smaller moments or, as in FeSe and LiFeAs, no magnetic order.", "r²SCAN+rVV10 can choose the wrong magnetic order, or give one to a crystal that really has none."], "caution": "The crystal's structure or ground state is in some doubt; see the notes after the results.", "values": {"band_gap_eV": null}, "structure": {"origin_choice": 2, "cell": {"a": 3.824, "c": 5.024}, "sites": [["Fe", "2a", 0.75, 0.25, 0], ["S", "2c", 0.25, 0.25, 0.2506]], "relaxed_in": "r²SCAN+rVV10", "starting_structure": "a measured one from the Crystallography Open Database"}, "ground_state": {"method": "r²SCAN+rVV10", "program": "our DFT code", "energy_above_hull_meV_per_atom": 0, "band_gap_eV": 0.55, "magnetic_order": "antiferromagnetic"}, "notes_on_the_results": {"notes": ["G₀W₀ gives no result. VASP's gap in r²SCAN, on its k-mesh, is 0.23 eV where the ground state's is 0.64, so its run settled in another state. On 8 k-points and with the smallest basis, G₀W₀'s gap is 0.45 eV, which isn't counted.", "The remaining notes are on the crystal's structure and ground state.", "Its volume ends 8% larger than in the measured structure from which it began, which is beyond the usual error.", "Only estimates put some other structures of this formula higher, so one may still be lower. They rest partly on stored DFT results in our DFT code's r²SCAN, shifted by a fit to the scale of our DFT code's r²SCAN+rVV10, and partly on structures that a learned potential relaxed, and DFT didn't.", "In its magnetic order, a distortion strains the crystal by up to 2.0%, which is averaged out in the structure that is given."]}, "run_times": {"this_property": ["Our DFT code, r²SCAN+rVV10 single point with band energies (8 atoms, 245 k-points, bands at 13 k-points, spin-polarised): 8 s on 16 vCPUs (AMD EPYC)."]}}